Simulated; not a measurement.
{"formula": "Tl2Cd2(SO4)3", "space_group": "P2_13", "property": "the elastic constants, and the bulk, shear and Young's moduli", "method": {"name": "small strains, starting from the crystal as relaxed in RPBE", "program": "our DFT code", "run_in": "RPBE", "as_run": ["Our DFT code strained the relaxed crystal, in RPBE."], "in_general": "The cell is strained slightly along each independent direction, its atoms are relaxed, and the elastic constants are read from the stresses, in the ground state's own method and magnetic order. The moduli are Hill's means for a dense polycrystal at 0 K. They say how a perfect crystal gives at first, and nothing of when it yields or breaks. Our DFT code, VASP or ABINIT gives the forces and stresses, and our own scripts fit the constants to them. Outside our DFT code they also relax the atoms, and they correct VASP's stress for its cutoff."}, "notes": ["Our DFT code strained the relaxed crystal, in RPBE."], "caution": "Some of these results are doubtful; see the notes after them.", "values": {"bulk_modulus_in_GPa": null, "shear_modulus_in_GPa": null, "Young's_modulus_in_GPa": null}, "structure": {"cell": {"a": 10.826}, "sites": [["Tl", "4a", 0.0547, 0.0547, 0.0547], ["Tl", "4a", 0.8159, 0.8159, 0.8159], ["Cd", "4a", 0.3308, 0.3308, 0.3308], ["Cd", "4a", 0.5869, 0.5869, 0.5869], ["S", "12b", 0.0157, 0.2245, 0.3753], ["O", "12b", -0.0129, 0.5939, 0.1753], ["O", "12b", 0.0136, 0.0662, 0.7347], ["O", "12b", 0.032, 0.8103, 0.2218], ["O", "12b", 0.0873, 0.8548, 0.7584]], "relaxed_in": "RPBE", "starting_structure": "a measured one from the Crystallography Open Database"}, "notes_on_the_results": {"notes": ["Stiffness: a strain of about 1% moves atoms by up to 0.29 Å, too far for the stresses to be taken as linear in it, so there are no reliable elastic constants. The crystal is very soft along that motion, or unstable. Atoms of the site O2 move furthest, one of them roughly along [110], under the strain ε₂ = +1%, ε₅ = −1.5%.", "A linear fit to the stresses all the same gives, in GPa, C₁₁ = 47.8, C₁₂ = 29.8, C₄₄ = 12.8 (atoms relaxed under strains of about 1%). Hill's mean of those gives a bulk modulus of 35.8 GPa and a shear modulus of 11.1 GPa. These numbers may be far off, and don't count as results."]}, "run_times": {"this_calculation": ["Our DFT code, RPBE relaxation in a fixed cell for the elastic constants (76 atoms, 3×3×3 k-mesh, 28 steps): 20 min on 16 vCPUs (AMD EPYC).", "Our DFT code, RPBE relaxation in a fixed cell for the elastic constants, unconverged (76 atoms, 3×3×3 k-mesh, 30 steps): 21 min on 16 vCPUs (AMD EPYC).", "Our DFT code, RPBE single point for the elastic constants (76 atoms, 3×3×3 k-mesh): 40 s on 16 vCPUs (AMD EPYC).", "Together these used 11 vCPU-hours."]}}